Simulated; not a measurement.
{"formula": "C14H30O22S2Zn", "space_group": "P-1", "property": "refractive index and optical absorption", "method": {"name": "r²SCAN+rVV10 by independent particles, moved to HSE06's gap, without excitons, local fields, phonons or spin–orbit coupling", "program": "dft", "known_error": "In our tests on three crystals of molecules or rare-gas atoms the refractive index was 6 to 9% too high, partly because their relaxed cells are denser than the measured ones."}, "notes": ["Local fields, which are strong in a molecule or a molecular ion, would lower the index most along its bonds, and can halve the birefringence, though they hardly changed a carbonate's.", "The onsets rest on HSE06's gap, which is too narrow in such crystals, and leave out excitons, which lower a real edge and so take back much of that error, or reverse it. In our two tests, that gap lay 0.3 and 0.4 eV above the measured edge of absorption.", "Coordinates of k are in the reciprocal axes of the conventional cell.", "The remaining notes are on the crystal's structure and ground state.", "In a crystal of molecules, the gap in r²SCAN+rVV10 was typically 35 to 45% narrower than by G₀W₀ in our tests."], "values": {"refractive_index_at_long_wavelengths": 1.66, "electronic_permittivity": 2.74, "refractive_index_at_589_nm": 1.69, "refractive_index_at_589_nm_by_polarisation": {"at 12° from b": 1.51, "at 22° from a": 1.74, "at 19° from c": 1.8}, "birefringence_at_long_wavelengths": 0.259, "birefringence_at_589_nm": 0.295, "abbe_number": 25, "onset_of_direct_absorption_at_1_per_μm_eV": 4.32, "onset_above_band_gap_eV": 0.45, "onset_of_direct_absorption_at_10_per_μm_eV": 4.36, "direct_absorption_at_589_nm_per_μm": 0, "efficiency_of_an_ideal_solar_cell_0.5_μm_thick_by_direct_absorption_percent": 0.0}, "structure": {"cell": {"a": 6.469, "b": 6.934, "c": 14.426, "alpha": 93.08, "beta": 97.36, "gamma": 102.87}, "sites": [["Zn", "1a", 0, 0, 0], ["H", "2i", 0.0948, 0.0955, 0.1921], ["H", "2i", 0.1003, 0.5225, 0.1317], ["H", "2i", 0.184, 0.7425, 0.2915], ["H", "2i", 0.2155, 0.2969, 0.9237], ["H", "2i", 0.2068, 0.8805, 0.6543], ["H", "2i", 0.2582, 0.3459, 0.0312], ["H", "2i", 0.2196, 0.7181, 0.0193], ["H", "2i", 0.2785, 0.0245, 0.1476], ["H", "2i", 0.3013, 0.8535, 0.9386], ["H", "2i", 0.3571, 0.3927, 0.5594], ["H", "2i", 0.3484, 0.6043, 0.1563], ["H", "2i", 0.42, 0.8719, 0.4404], ["H", "2i", 0.4084, 0.8274, 0.8042], ["H", "2i", 0.4193, 0.3359, 0.3391], ["H", "2i", 0.4103, 0.0544, 0.8192], ["C", "2i", 0.0565, 0.2612, 0.4756], ["C", "2i", 0.1014, 0.3337, 0.6431], ["C", "2i", 0.118, 0.7404, 0.3569], ["C", "2i", 0.1474, 0.2614, 0.3875], ["C", "2i", 0.1649, 0.8161, 0.5245], ["C", "2i", 0.1876, 0.3351, 0.5601], ["C", "2i", 0.2504, 0.8132, 0.4402], ["O", "2i", 0.0372, 0.2003, 0.3105], ["O", "2i", 0.1215, 0.007, 0.1428], ["O", "2i", 0.1451, 0.4269, 0.8225], ["O", "2i", 0.1776, 0.7992, 0.9698], ["O", "2i", 0.2533, 0.2401, 0.9822], ["O", "2i", 0.2336, 0.5456, 0.1052], ["O", "2i", 0.2953, 0.8953, 0.6029], ["O", "2i", 0.3556, 0.3318, 0.3985], ["O", "2i", 0.4063, 0.6154, 0.7348], ["O", "2i", 0.4146, 0.2773, 0.762], ["O", "2i", 0.4529, 0.9441, 0.8496], ["S", "2i", 0.2759, 0.4182, 0.7483]], "relaxed_in": "r²SCAN+rVV10", "starting_structure": "a measured one from the Crystallography Open Database"}, "ground_state": {"method": "r²SCAN+rVV10", "program": "dft", "energy_above_hull_meV_per_atom": 94, "magnetic_order": "none"}, "notes_on_the_results": {"notes": ["Every transition is moved up by 0.81 eV, which makes the least direct gap 3.88 eV, as in HSE06. That is also its band gap, to within 0.02 eV.", "The transition across r²SCAN+rVV10's least direct gap, at the zone-boundary point k = (0.5, −0.5, 0), is forbidden or nearly so: its Kane energy 2|p|²/m is under 0.01 eV. The first transition at that point whose mean Kane energy is 1 eV or more lies 1.06 eV higher.", "Direct absorption that is under 1 per μm, but can still matter in a thick piece, begins at the least direct gap of 3.88 eV.", "Some polarisation reaches 1 per μm at 3.94 eV, and at 5.19 eV all of them do, a spread of 1.25 eV. The first polarisation lies at 20° from b and the last at 24° from b, 30° apart. In between, the strongest absorption falls back to 0.07 per μm, at 4.29 eV.", "Up to 11 eV, the mean ε₂, smoothed by 0.1 eV, has 5 peaks, of which the lowest in energy and the most prominent are 2.2 at 4.4 eV, 2.5 at 5.3 eV, 2.4 at 5.7 eV and 2.5 at 6.4 eV.", "The remaining notes are on the crystal's structure and ground state.", "Its volume ends 7% smaller than in the measured structure from which it began. The calculation leaves out thermal and zero-point expansion."]}, "run_times": {"this_property": ["HSE06 single point with band energies (69 atoms, 12 k-points, bands at 6 k-points): 35 s on 32 vCPUs (Intel Xeon).", "r²SCAN+rVV10 single point with independent-particle optics (69 atoms, 30 k-points, 279 bands, k·p interpolation between the k-points): 76 s on 16 vCPUs (Intel Xeon).", "r²SCAN+rVV10 single point with independent-particle optics (69 atoms, 30 k-points, 1 k-point for the optics, 94 empty bands): 62 s on 16 vCPUs (Intel Xeon).", "Together these used 55 vCPU-minutes."]}}